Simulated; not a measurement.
{"material": "amorphous SiO₂/largely crystalline HfO₂ with an oxide layer of 50% Ga and 50% Nb", "family": "dipole layers between amorphous silica and largely crystalline hafnia", "design": {"dopant": "Ga", "codopant": "Nb", "share": 50}, "added_cations_1e14_per_cm2": {"Ga": 3.63, "Nb": 3.63}, "method": "Learned potentials made this structure. NEP89 quenched the two films, and PET-MAD relaxed them, and then, with every mass set to 25 u, melted the middle of the stack at 5000 K, held it at 3200 K for 4.5 ps, cooled it to 1400 K in 9 ps and then to 100 K, and relaxed it. r²SCAN at 500 eV (PAW, Γ point, dipole correction) then relaxed it for up to 12 steps, towards 0.12 eV/Å. Atoms tagged 0 stayed where the potentials put them, and those tagged 2 moved as one body. The undoped stacks' and crystalline oxides' values were calculated beforehand in the DFT code, with the same PAW files. A threshold shift is the vacuum step of a blank, which is the same stack with a layer of HfO₂, less this stack's.", "check_against_measurements": "This method missed its check: for six elements, differences between mean shifts were 0.32 V off, where 0.25 was allowed and predicting no change gives 0.44. That supports a large change's direction, and not its size. The other quantities are unchecked. No measured shift was compared for Ga. No measured shift was compared for Nb.", "limits": "There is no silicon channel, gate metal or fixed charge, and the layer was put at the interface by hand. The potentials have no explicit long-range electrostatics. PET-MAD's energies favour large dipoles more than r²SCAN's do, so it probably exaggerates differences between layers. The slab's free faces can set its gap. The melt's height is fixed by an assumed volume for each oxide, which the added thickness mostly repeats.", "note": "This is one small glass. Its step scatters from glass to glass by 0.6 to 1.2 V, depending on the layer, so only the mean of many is a prediction. A state's shares are as the DFT code divides it among the atoms, and another division would give other shares.", "zero_of_the_shifts": "The blank only adds HfO₂ to HfO₂, which should shift nothing, yet its vacuum step lies 0.26 ± 0.05 V from that of the stack with no layer, for an unknown cause. So the zero of these shifts is unsure by about that much, and those from the blank were mostly more negative than the measured ones. This layer's mean shift is negative from the blank and positive from the stack with no layer, so the calculation doesn't show which way it moves a threshold.", "threshold_shift_of_all_cells_V": {"mean": -0.053, "standard_error": 0.07, "cells": 127, "mean_from_the_stack_with_no_layer": 0.209}, "r2SCAN": {"vacuum_step_hafnia_less_silica_eV": -1.27, "slab_gap_eV": 3.361, "highest_filled_state_shares": {"O": 0.95, "Si": 0.0, "Hf": 0.05, "Ga": 0.0, "Nb": 0.0}, "lowest_empty_state_shares": {"O": 0.34, "Si": 0.01, "Hf": 0.06, "Ga": 0.0, "Nb": 0.59}, "threshold_shift_V": 0.723, "largest_force_left_eV_per_angstrom": 0.068, "dopants": {"Ga": {"effective_coordination_number": 4.09, "oxygen_bond_angstrom": 1.879, "share_of_its_oxygens_on_Si": 0.2, "share_of_its_oxygens_on_Hf": 0.67}, "Nb": {"effective_coordination_number": 4.25, "oxygen_bond_angstrom": 1.886, "share_of_its_oxygens_on_Si": 0.11, "share_of_its_oxygens_on_Hf": 0.79}}, "Si_O_Si_bridges": 45, "oxygens_on_one_Si": 6, "O_O_bonds": 0}, "structure_from_the_learned_potentials": {"cell_angstrom": [10.5, 10.5, 29.0], "elements": "O O Si Si O O O O O Si O O O Si Si Si O O Si O Si O O Si O Si O Si O O O O O O O Si Si O Si O Si Si Si O O O Si Si O Si O O O O Si O O Si O O O O O O Si O O O O O Si O Hf O O O O Hf Hf Hf O O O O O Hf O Hf O Hf O O O O Hf Hf O O Hf O O O Hf Hf Hf O O O O Hf O O Hf O O Hf Hf O O O O O O O O Hf O Hf O O O O Hf O O O Hf Hf O Hf O O Hf O O Ga O Ga O Nb Ga O O O O O Nb Nb O Nb Ga O O O O O O O", "tags": "010111000101001111101011001110110110000000100001010000011011101101010011221212221111212121112222121211121222112221121122122111121112122122211212111111111111111111111111", "positions_angstrom": [[4.548, 9.423, 6.118], [9.858, 3.453, 9.192], [1.286, 8.733, 8.727], [0.709, 2.617, 9.565], [4.518, 3.094, 10.476], [3.828, 0.492, 10.32], [8.358, 1.677, 8.288], [8.595, 7.397, 7.581], [8.01, 4.345, 7.393], [3.939, 6.839, 9.998], [7.079, 8.586, 5.628], [0.825, 1.615, 10.838], [4.397, 6.359, 8.505], [4.321, 5.8, 7.008], [4.895, 8.428, 13.814], [3.747, 9.731, 11.346], [8.647, 8.344, 10.084], [1.138, 9.26, 18.221], [8.649, 7.154, 11.263], [0.946, 1.65, 8.27], [9.361, 7.275, 9.012], [2.76, 8.645, 8.039], [6.032, 1.32, 9.542], [4.511, 3.515, 12.037], [8.089, 6.135, 5.402], [7.242, 4.876, 6.048], [6.122, 8.812, 14.855], [4.469, 1.766, 9.574], [4.87, 9.404, 12.498], [6.336, 0.711, 5.146], [3.754, 8.408, 10.4], [2.53, 6.173, 10.433], [6.229, 2.314, 7.185], [7.384, 6.633, 12.095], [3.177, 4.417, 12.199], [0.662, 1.818, 6.659], [0.393, 9.435, 6.052], [3.767, 2.085, 8.12], [6.037, 2.273, 5.588], [2.039, 2.406, 6.083], [8.977, 3.139, 7.857], [6.831, 1.205, 8.186], [1.049, 0.085, 11.295], [0.237, 0.528, 5.753], [6.647, 10.227, 7.565], [4.456, 2.57, 5.447], [3.451, 2.866, 6.702], [9.811, 9.124, 13.179], [1.895, 8.942, 5.61], [1.999, 4.81, 11.136], [9.952, 2.892, 6.574], [6.951, 3.549, 5.076], [3.434, 4.455, 6.984], [9.718, 8.455, 5.459], [8.378, 7.651, 5.994], [5.79, 4.434, 12.459], [1.803, 3.761, 9.905], [3.227, 8.516, 6.465], [10.249, 10.276, 12.166], [0.738, 4.828, 12.145], [2.378, 10.159, 12.152], [3.613, 6.975, 6.138], [7.208, 5.114, 14.718], [5.181, 6.318, 10.852], [6.135, 9.835, 6.067], [9.103, 6.051, 10.111], [0.512, 7.299, 8.903], [9.629, 7.707, 12.428], [0.296, 9.447, 7.665], [5.799, 5.492, 6.442], [5.902, 6.039, 12.249], [1.19, 9.598, 10.04], [1.475, 0.146, 22.394], [5.31, 8.9, 21.915], [9.482, 0.272, 16.345], [0.107, 0.149, 23.867], [1.258, 7.107, 20.322], [9.312, 1.895, 23.494], [1.474, 7.146, 22.393], [9.312, 8.894, 23.497], [1.571, 7.598, 16.327], [6.29, 1.908, 18.543], [0.867, 1.807, 18.092], [10.084, 5.112, 14.781], [5.355, 7.148, 23.873], [7.594, 0.267, 18.657], [8.167, 0.145, 23.923], [0.246, 9.085, 16.355], [2.587, 1.896, 22.111], [0.404, 5.358, 19.593], [8.851, 9.371, 19.296], [3.554, 8.59, 14.67], [0.108, 7.148, 23.868], [8.167, 3.646, 23.921], [4.059, 8.894, 23.498], [6.724, 7.146, 22.399], [4.547, 3.575, 15.635], [0.06, 5.401, 21.91], [5.847, 5.13, 16.177], [7.835, 1.896, 22.111], [8.404, 9.734, 13.819], [6.406, 0.024, 20.229], [0.176, 1.886, 16.16], [1.475, 3.646, 22.394], [4.897, 9.058, 19.514], [8.166, 7.145, 23.924], [5.355, 0.147, 23.872], [7.836, 5.397, 22.11], [3.796, 1.909, 18.014], [4.777, 2.123, 19.92], [7.838, 8.895, 22.111], [5.356, 3.647, 23.873], [4.059, 5.395, 23.499], [9.523, 3.416, 16.952], [3.816, 3.808, 20.128], [4.06, 1.894, 23.5], [5.343, 2.025, 16.71], [8.689, 8.377, 16.478], [0.06, 8.9, 21.911], [5.309, 5.4, 21.916], [1.706, 0.166, 16.23], [0.107, 3.647, 23.866], [2.914, 3.646, 23.921], [9.053, 4.73, 19.368], [4.265, 7.208, 19.65], [2.343, 0.43, 18.476], [6.503, 3.686, 20.316], [6.724, 0.145, 22.4], [3.76, 0.248, 20.01], [4.223, 0.941, 15.397], [8.792, 1.848, 19.23], [2.915, 0.145, 23.922], [5.002, 5.35, 19.86], [0.06, 1.9, 21.909], [2.588, 8.896, 22.107], [1.032, 0.262, 20.226], [9.311, 5.395, 23.496], [6.723, 3.646, 22.399], [5.308, 1.901, 21.915], [7.708, 3.598, 18.576], [5.683, 4.535, 18.152], [2.914, 7.145, 23.921], [0.171, 8.755, 19.838], [2.587, 5.396, 22.109], [1.002, 3.56, 20.27], [3.402, 9.857, 15.912], [4.339, 6.392, 16.621], [0.072, 1.985, 19.878], [2.384, 5.267, 14.857], [8.687, 4.014, 15.27], [3.405, 2.446, 14.554], [1.644, 5.244, 17.953], [9.288, 2.448, 14.559], [1.575, 2.728, 14.719], [6.912, 6.887, 20.068], [6.552, 8.865, 18.207], [7.871, 7.398, 18.546], [7.675, 9.612, 15.522], [4.316, 2.261, 13.01], [2.502, 6.066, 16.495], [1.056, 4.466, 13.891], [5.141, 6.863, 13.439], [6.854, 0.484, 16.57], [3.856, 9.603, 17.719], [7.044, 3.329, 16.523], [0.309, 8.956, 14.403], [7.423, 6.119, 17.318], [9.767, 7.138, 18.782]]}, "structure_after_r2SCAN": {"cell_angstrom": [10.5, 10.5, 29.0], "elements": "O O Si Si O O O O O Si O O O Si Si Si O O Si O Si O O Si O Si O Si O O O O O O O Si Si O Si O Si Si Si O O O Si Si O Si O O O O Si O O Si O O O O O O Si O O O O O Si O Hf O O O O Hf Hf Hf O O O O O Hf O Hf O Hf O O O O Hf Hf O O Hf O O O Hf Hf Hf O O O O Hf O O Hf O O Hf Hf O O O O O O O O Hf O Hf O O O O Hf O O O Hf Hf O Hf O O Hf O O Ga O Ga O Nb Ga O O O O O Nb Nb O Nb Ga O O O O O O O", "tags": "010111000101001111101011001110110110000000100001010000011011101101010011221212221111212121112222121211121222112221121122122111121112122122211212111111111111111111111111", "positions_angstrom": [[4.548, 9.423, 6.118], [9.848, 3.439, 9.199], [1.286, 8.733, 8.727], [0.679, 2.58, 9.584], [4.474, 3.04, 10.524], [3.847, 0.433, 10.28], [8.358, 1.677, 8.288], [8.595, 7.397, 7.581], [8.01, 4.345, 7.393], [3.92, 6.791, 10.008], [7.079, 8.586, 5.628], [0.744, 1.564, 10.85], [4.397, 6.359, 8.505], [4.321, 5.8, 7.008], [4.888, 8.417, 13.812], [3.743, 9.702, 11.338], [8.621, 8.278, 10.093], [0.903, 9.173, 18.267], [8.64, 7.05, 11.23], [0.946, 1.65, 8.27], [9.364, 7.255, 9.004], [2.76, 8.645, 8.039], [6.034, 1.342, 9.542], [4.457, 3.458, 12.084], [8.089, 6.135, 5.402], [7.242, 4.876, 6.048], [6.091, 8.84, 14.861], [4.462, 1.745, 9.575], [4.865, 9.391, 12.493], [6.336, 0.711, 5.146], [3.729, 8.354, 10.426], [2.509, 6.117, 10.433], [6.229, 2.314, 7.185], [7.385, 6.493, 12.052], [3.138, 4.382, 12.235], [0.662, 1.818, 6.659], [0.393, 9.435, 6.052], [3.767, 2.085, 8.12], [6.037, 2.273, 5.588], [2.039, 2.406, 6.083], [8.977, 3.139, 7.857], [6.831, 1.205, 8.186], [1.03, 0.044, 11.312], [0.237, 0.528, 5.753], [6.647, 10.227, 7.565], [4.456, 2.57, 5.447], [3.451, 2.866, 6.702], [9.806, 8.976, 13.174], [1.895, 8.942, 5.61], [1.967, 4.774, 11.165], [9.952, 2.892, 6.574], [6.951, 3.549, 5.076], [3.434, 4.455, 6.984], [9.718, 8.455, 5.459], [8.378, 7.651, 5.994], [5.734, 4.377, 12.509], [1.78, 3.704, 9.955], [3.227, 8.516, 6.465], [10.268, 10.164, 12.208], [0.702, 4.809, 12.173], [2.386, 10.163, 12.144], [3.613, 6.975, 6.138], [7.113, 5.025, 14.807], [5.146, 6.235, 10.862], [6.135, 9.835, 6.067], [9.114, 5.989, 10.053], [0.512, 7.299, 8.903], [9.635, 7.577, 12.39], [0.296, 9.447, 7.665], [5.799, 5.492, 6.442], [5.88, 5.973, 12.255], [1.19, 9.582, 10.044], [1.291, 0.004, 22.477], [5.126, 8.758, 21.998], [9.45, 0.19, 16.156], [-0.078, 0.007, 23.95], [1.091, 6.986, 20.401], [9.128, 1.753, 23.577], [1.29, 7.004, 22.476], [9.128, 8.752, 23.58], [1.618, 7.588, 16.412], [6.149, 1.776, 18.619], [0.725, 1.663, 18.135], [10.003, 5.065, 14.818], [5.171, 7.006, 23.956], [7.403, 0.117, 18.767], [7.983, 0.003, 24.006], [0.197, 8.993, 16.332], [2.403, 1.754, 22.193], [0.244, 5.235, 19.669], [8.652, 9.217, 19.411], [3.533, 8.531, 14.655], [-0.077, 7.006, 23.95], [7.982, 3.504, 24.004], [3.875, 8.752, 23.581], [6.539, 7.004, 22.482], [4.457, 3.467, 15.715], [-0.124, 5.259, 21.993], [5.753, 5.02, 16.265], [7.651, 1.754, 22.194], [8.39, 9.56, 13.789], [6.207, -0.071, 20.331], [0.11, 1.825, 16.166], [1.29, 3.504, 22.476], [4.707, 8.913, 19.616], [7.982, 7.003, 24.007], [5.171, 0.005, 23.955], [7.652, 5.255, 22.193], [3.683, 1.754, 18.071], [4.632, 1.97, 19.99], [7.653, 8.753, 22.194], [5.171, 3.505, 23.956], [3.875, 5.253, 23.582], [9.472, 3.33, 16.989], [3.675, 3.664, 20.17], [3.876, 1.752, 23.583], [5.249, 1.906, 16.773], [8.606, 8.341, 16.546], [-0.124, 8.758, 21.994], [5.125, 5.258, 21.999], [1.639, 0.058, 16.27], [-0.078, 3.505, 23.948], [2.73, 3.504, 24.004], [8.891, 4.599, 19.443], [4.08, 7.061, 19.745], [2.196, 0.293, 18.522], [6.344, 3.526, 20.4], [6.54, 0.003, 22.483], [3.57, 0.104, 20.088], [4.144, 0.836, 15.454], [8.656, 1.687, 19.285], [2.731, 0.003, 24.005], [4.851, 5.21, 19.936], [-0.124, 1.758, 21.991], [2.404, 8.754, 22.19], [0.87, 0.126, 20.298], [9.127, 5.253, 23.578], [6.539, 3.504, 22.482], [5.124, 1.759, 21.998], [7.568, 3.443, 18.678], [5.601, 4.426, 18.238], [2.73, 7.003, 24.003], [-0.002, 8.626, 19.908], [2.403, 5.254, 22.192], [0.832, 3.426, 20.336], [3.335, 9.724, 15.964], [4.241, 6.264, 16.735], [-0.066, 1.84, 19.938], [2.283, 5.203, 14.94], [8.617, 3.956, 15.339], [3.34, 2.352, 14.604], [1.475, 5.182, 18.02], [9.215, 2.418, 14.576], [1.508, 2.658, 14.76], [6.73, 6.737, 20.16], [6.36, 8.752, 18.341], [7.699, 7.3, 18.661], [7.686, 9.582, 15.522], [4.247, 2.207, 13.058], [2.407, 5.976, 16.588], [0.978, 4.429, 13.924], [5.169, 6.86, 13.425], [6.803, 0.38, 16.65], [3.692, 9.45, 17.791], [6.966, 3.229, 16.606], [0.296, 8.74, 14.398], [7.278, 6.085, 17.373], [9.585, 7.002, 18.912]]}, "run_times": ["melt and quench of 2 cells with the learned potential PET-MAD, 64 runs (168 atoms): 3,096 to 5,842 s each on 4 vCPUs (AMD EPYC, Intel Xeon).", "r²SCAN relaxation, 127 runs (168 atoms): 116 to 860 s each on 16 vCPUs (AMD EPYC, Intel Xeon).", "HSE06 single point, 4 runs (168 atoms): 423 to 811 s each on 16 vCPUs (AMD EPYC, Intel Xeon)."]}